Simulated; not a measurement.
{"material": "amorphous As₂₉Ge₁₉Si₁₁Se₄₁", "nominal_atomic_percent": {"As": 29.0, "Ge": 19.0, "Se": 41.0, "Si": 11.0}, "how_its_cells_were_made": "A learned potential (a NEP) cooled 6 melts of about 100 atoms (starting temperature 1200 K) at 0.7 K/ps, under 0.3 GPa, and another, PET-MAD, annealed them. VASP, in r²SCAN+rVV10 without spin, then relaxed each glass's atoms and volume at 0 K. The melts were cooled under a load, which was chosen to bring six trial glasses near their measured densities. So fast a quench leaves more disorder than a real glass has, and the composition may really crystallise or unmix.", "cell": "Number 5 of 6. One cell's values scatter about the glass's.", "atoms_in_the_cell": {"As": 28, "Ge": 19, "Se": 40, "Si": 11}, "structure": {"method": "A learned potential's quench, last relaxed in r²SCAN+rVV10 by our DFT code.", "cubic_cell_side_angstrom": 13.971, "positions_angstrom": {"As": [[10.41, 11.82, 6.96], [9.67, 11.9, 9.38], [7.06, 7.74, 4.67], [9.32, 9.58, 6.8], [11.6, 1.62, 11.88], [0.02, 0.66, 1.92], [12.04, 2.08, 1.19], [8.87, 3.99, 1.38], [3.35, 11.13, 3.62], [9.34, 6.87, 4.13], [6.64, 10.99, 1.72], [1.16, 1.23, 13.74], [12.87, 3.97, 2.54], [6.73, 6.62, 6.86], [2.93, 12.65, 7.91], [7.22, 4.78, 13.64], [0.67, 2.51, 3.44], [3.34, 13.03, 0.95], [11.4, 8.06, 9.23], [5.9, 4.36, 6.15], [5.09, 12.65, 2.69], [13.3, 2.81, 13.18], [5.13, 9.94, 7.3], [9.28, 9.4, 9.31], [3.9, 10.77, 9.28], [5.95, 5.91, 3.27], [11.57, 8.49, 6.81], [3.25, 8.17, 10.93]], "Ge": [[0.43, 1.68, 5.97], [4.49, 7.56, 7.17], [2.93, 6.76, 8.94], [1.31, 9.85, 0.01], [5.23, 3.35, 13.41], [4.78, 2.91, 3.02], [9.82, 6.15, 0.63], [13.02, 9.51, 10.36], [3.28, 10.98, 6.05], [5.1, 4.08, 9.92], [0.92, 12.75, 9.4], [10.47, 6.35, 6.26], [13.71, 9.21, 3.31], [0.99, 8.74, 11.74], [5.94, 11.54, 10.52], [2.25, 13.32, 3.52], [10.89, 3.34, 3.94], [3.99, 1.0, 4.45], [4.24, 0.99, 7.9]], "Se": [[5.51, 2.24, 11.32], [5.42, 13.86, 6.02], [12.08, 13.28, 12.16], [0.04, 6.59, 12.14], [3.5, 10.72, 0.21], [1.18, 8.17, 1.66], [8.29, 7.97, 0.99], [12.1, 4.49, 5.98], [2.89, 2.33, 6.21], [12.82, 4.21, 9.57], [6.98, 9.86, 11.86], [5.08, 1.57, 0.95], [11.6, 9.54, 12.37], [9.45, 5.25, 8.18], [2.87, 4.4, 9.24], [10.84, 1.59, 8.22], [0.66, 1.17, 9.3], [7.36, 12.38, 8.81], [7.94, 3.39, 5.18], [13.01, 11.4, 8.89], [9.1, 12.35, 13.56], [13.82, 11.6, 0.65], [8.21, 0.54, 2.69], [6.49, 3.21, 8.19], [0.74, 7.0, 8.02], [8.66, 13.2, 6.03], [1.82, 12.16, 11.51], [4.81, 7.79, 0.12], [1.02, 9.99, 5.86], [11.62, 1.04, 4.41], [3.3, 7.01, 5.18], [2.51, 3.85, 2.75], [3.2, 4.62, 13.15], [10.4, 11.75, 3.05], [0.6, 13.3, 5.33], [5.95, 6.13, 10.82], [10.38, 5.9, 12.29], [5.55, 13.06, 12.34], [13.76, 6.94, 4.39], [11.88, 7.16, 1.26]], "Si": [[1.27, 7.71, 5.9], [12.03, 7.36, 12.93], [0.25, 13.14, 12.93], [12.53, 1.95, 9.76], [11.2, 3.83, 8.01], [4.19, 6.5, 12.32], [8.58, 12.41, 1.8], [9.79, 13.69, 4.12], [6.95, 11.58, 13.38], [8.11, 4.91, 3.49], [6.48, 6.57, 1.05]]}}, "density": {"method": "The volume that VASP's r²SCAN+rVV10 gave after the learned potential's quench.", "known_error": "It was about 4% under the measured density in 32 chalcogenide glasses and films.", "g_per_cm3": 4.23}, "thermal_conductivity": {"method": "Calculated by the harmonic theory of Allen and Feldman, in r²SCAN+rVV10 without spin, by our plane-wave PAW DFT code. That relaxed the cell's atoms again at its volume, to 0.003 eV/Å, and found its force constants by perturbation theory, at 300 eV and Γ. They were interpolated to 4×4×4 wavevectors, with the long-ranged forces of the Born charges. A mode's diffusivity sums its couplings to the others by the heat flux, and we gave that sum's delta function a Gaussian's standard deviation of 0.49 meV, which is four spacings of the lower half of the modes. The modes have Bose–Einstein statistics, and the structure is frozen at every temperature. Anharmonicity, the long free paths of sound waves, any electrons' heat and a film's interfaces are left out.", "known_error": "It usually reads low, and it failed its check on changes. For about 35 chalcogenide glasses and films at room temperature, it gave a median of about 0.75 of the measured value, and 0.6 to 1.15 for eight in ten. Most bulk selenides read about 0.7, as did Ge₂Sb₂Te₅, the best-measured film, while one laboratory's films and two Te-rich glasses mostly read high. It followed the changes among bulk Ge–Ga–Se glasses, but among like tellurides it did worse than assuming none. Other temperatures are unchecked, and many such glasses soften or crystallise below 600 K.", "at_300_k_w_per_m_k": 0.167, "along_x_y_and_z_at_300_k_w_per_m_k": [0.139, 0.13, 0.233], "by_temperature_w_per_m_k": {"100 K": 0.148, "150 K": 0.159, "200 K": 0.164, "250 K": 0.166, "300 K": 0.167, "400 K": 0.169, "500 K": 0.17, "600 K": 0.17}}, "dielectric_response": {"method": "Perturbation theory in r²SCAN+rVV10 by our DFT code, on one shifted k-point, with the ions' part from the harmonic modes at Γ. One soft mode can dominate that part in a cell.", "known_error": "These weren't checked against measurements, and defect levels in a quenched cell's gap can inflate them. In 99 chalcogenide cells the electronic constant was a median 6% above that of a method in VASP, and the static one 9%. In this cell, the program warned that the k-points may be too few for this response.", "electronic_dielectric_constant": 8.49, "static_dielectric_constant": 11.9, "mean_born_charges_e": {"As": -0.08, "Ge": 1.96, "Se": -1.51, "Si": 2.32}}, "run_times": ["r²SCAN+rVV10 relaxation, perturbation theory with a field and Allen–Feldman sums in our DFT code (98 atoms): 1,011 s on 16 vCPUs (AMD EPYC)."]}